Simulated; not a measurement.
{"guest": "Zn", "face": "TiN(100)", "about": "Zn in place of N, from the face inwards. That bears on whether it gathers at the face of a growing film of TiN, or is buried in it.", "method": "Plane-wave PAW DFT in VASP 6.6.1, with its usual datasets at 450 eV. rev-vdW-DF2 made the structures, from the proposals of the learned potential PET-MAD. RPBE, BEEF-vdW and r²SCAN+rVV10 are single points on those, with all lengths scaled to each one's own lattice. The face is an ideal one, in a small cell with no other defect, and energies are electronic unless they say otherwise. The slab is Ti48N48, 10.6 Å thick with its lowest 32 atoms held, in a cell of 0.72 nm² by 24.1 Å. Its k-mesh is 3×3 for structures and 4×4 shifted for energies, which are extrapolated from a Gaussian smearing of 0.2 eV, and have a dipole correction. The slab's runs have no spin, and each state was tested for a magnet from one start in rev-vdW-DF2. Against rev-vdW-DF2's, lengths are +1.1% in RPBE, +0.6% in BEEF-vdW, +0.0% in r²SCAN+rVV10. The guest is counted from solid Zn, and the atom that it replaces from NH3 less 3/2 H2, in the gas, which needn't be in equilibrium with this compound.", "search": "One N atom was replaced in each of 3 of its planes. At each site, PET-MAD relaxed 32 starts up to 1.5 Å off the site, and DFT the lowest one or two that stayed within 2.4 Å of it and left the other atoms on theirs. Any structure in which whole planes of the film had slid was set aside, even if lower, since these values are for the unfaulted film. The guest may be lower between the atoms, on top of the face, or where a neighbour has filled the site, none of which is sought here, and nor is any barrier.", "known_errors": ["Our check against measurements, mostly quoted ones, had only lone atoms in pure metals, with no halogen and only two on a lattice site. It added the interstitials' zero-point energies. For the deepest H's energy against the enthalpy of solution in the bulk, in 14 cases (H), rev-vdW-DF2 was off by a mean 0.11 eV (24% of their mean size), and by 21% in the changes between them, which met our mark. The first figure is 42% in RPBE, 52% in BEEF-vdW and 23% in r²SCAN+rVV10. For the face's state against the deepest, beside the enthalpy of segregation, in 15 cases (C, S, Si and H), rev-vdW-DF2 was off by a mean 0.29 eV (23% of their mean size), and by 56% in the changes between them, which missed our mark. The first figure is 25% in RPBE, 25% in BEEF-vdW and 30% in r²SCAN+rVV10. Those on a lattice site were off by 0.70 eV (50%) and 0.75 eV (79%), against measurements that we had marked beforehand as weak.", "In random samples, the differences between a case's states and tops moved by a mean 0.01 eV (1% of their mean size) and at most 0.10 eV, in 174 cases, with two more k-points each way in rev-vdW-DF2. Lone atoms' formation energies then moved by a mean 0.01 eV (1% of their mean size) and at most 0.14 eV, in 171 cases. The Bader charges' grid wasn't tested.", "Our DFT code, a second code with its own datasets, differed on the energies between states and tops by a mean 0.02 eV (1% of their mean size) and at most 0.14 eV, in 122 cases, and in r²SCAN+rVV10 by a mean 0.02 eV (1% of their mean size) and at most 0.15 eV, in 122 cases. It didn't repeat the formation energies.", "On lattice sites, a larger slab moved those differences in rev-vdW-DF2 by a mean 0.11 eV (13% of their mean size) and at most 0.53 eV, in 18 cases, and the formation energies by a mean 0.09 eV (5% of their mean size) and at most 0.59 eV, in 20 cases.", "Between the atoms, a larger slab moved those differences in rev-vdW-DF2 by a mean 0.08 eV (4% of their mean size) and at most 0.37 eV, in 9 cases, and the formation energies by a mean 0.05 eV (4% of their mean size) and at most 0.20 eV, in 9 cases.", "With three times the starts, on the same potential, 1 of 119 states and 1 of 15 tops were new or over 0.05 eV lower."], "sites": [{"site_under_the_outermost_atoms_Å": 0.0, "the_guest_lies": "beside or over the vacancy, rather than in it", "formation_energy_eV": {"rev-vdW-DF2": 2.57, "RPBE": 1.98, "BEEF-vdW": 2.25, "r²SCAN+rVV10": 2.95, "range": "0.97 eV, 40% of their mean size", "signs": "agree"}, "energy_over_that_at_4.3_Å_eV": {"rev-vdW-DF2": -3.82, "RPBE": -3.8, "BEEF-vdW": -3.95, "r²SCAN+rVV10": -3.78, "range": "0.17 eV, 4% of their mean size", "signs": "agree"}, "in_rev-vdW-DF2": {"move_off_the_site_Å": 1.5, "height_over_the_clean_face's_outermost_atoms_Å": 1.5, "nearest_neighbours_Å": {"Ti": [2.77, 2.77, 2.77, 2.78], "N": [3.35, 3.35, 3.35, 3.35]}, "bader_charge_e": -0.51, "largest_move_of_a_film_atom_Å": 0.14, "it_and_its_neighbours_Å": "Zn 0.00 0.00 1.50; Ti -2.24 0.00 -0.13; Ti 0.00 2.24 -0.13; Ti 0.00 -2.25 -0.13; Ti 2.25 0.00 -0.13; N -2.11 2.11 0.00; N -2.11 -2.11 0.00; N 2.11 2.11 0.00; N 2.11 -2.11 0.00"}}, {"site_under_the_outermost_atoms_Å": 2.1, "the_guest_lies": "in the site", "formation_energy_eV": {"rev-vdW-DF2": 6.29, "RPBE": 5.72, "BEEF-vdW": 6.11, "r²SCAN+rVV10": 6.53, "range": "0.81 eV, 13% of their mean size", "signs": "agree"}, "energy_over_that_at_4.3_Å_eV": {"rev-vdW-DF2": -0.11, "RPBE": -0.06, "BEEF-vdW": -0.1, "r²SCAN+rVV10": -0.19, "range": "0.13 eV, 113% of their mean size", "signs": "agree"}, "in_rev-vdW-DF2": {"move_off_the_site_Å": 0.2, "height_over_the_clean_face's_outermost_atoms_Å": -1.94, "nearest_neighbours_Å": {"Ti": [2.28, 2.29, 2.29, 2.29, 2.29, 2.43]}, "bader_charge_e": -0.9, "largest_move_of_a_film_atom_Å": 0.51, "it_and_its_neighbours_Å": "Zn 0.00 0.00 -1.94; Ti 0.00 0.00 0.34; Ti 0.00 2.28 -2.19; Ti 2.28 0.00 -2.19; Ti -2.28 0.00 -2.19; Ti 0.00 -2.28 -2.19; Ti 0.00 0.00 -4.37"}}, {"site_under_the_outermost_atoms_Å": 4.3, "the_guest_lies": "in the site", "formation_energy_eV": {"rev-vdW-DF2": 6.39, "RPBE": 5.78, "BEEF-vdW": 6.2, "r²SCAN+rVV10": 6.72, "range": "0.94 eV, 15% of their mean size", "signs": "agree"}, "in_rev-vdW-DF2": {"move_off_the_site_Å": 0.08, "height_over_the_clean_face's_outermost_atoms_Å": -4.22, "nearest_neighbours_Å": {"Ti": [2.29, 2.29, 2.29, 2.29, 2.31, 2.32]}, "bader_charge_e": -0.86, "largest_move_of_a_film_atom_Å": 0.3, "it_and_its_neighbours_Å": "Zn 0.00 0.00 -4.22; Ti -2.29 0.00 -4.19; Ti 0.00 -2.29 -4.19; Ti 0.00 2.29 -4.19; Ti 2.29 0.00 -4.19; Ti 0.00 0.00 -6.52; Ti 0.00 0.00 -1.90"}}], "doubts": ["Some of these results are doubtful; see the notes after them."], "notes_on_the_results": {"doubts": ["The state at 0.0 Å may be a magnet, as its test with spin gave no usable energy."]}, "run_times": ["a search with the learned potential PET-MAD, 4 runs (96 atoms): 50 to 105 s each on 16 vCPUs (AMD EPYC).", "rev-vdW-DF2 single point on a slab in our DFT code, 4 runs (96 atoms): 47 to 260 s each on 16 vCPUs (AMD EPYC, Intel Xeon).", "r²SCAN+rVV10 single point on a slab in our DFT code, 4 runs (96 atoms): 154 to 671 s each on 16 vCPUs (AMD EPYC, Intel Xeon)."]}